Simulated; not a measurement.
{"formula": "Hf3Zr3IrSb2", "space_group": "P-62m", "property": "relaxed structure and formation energy", "method": {"name": "r²SCAN", "program": "dft", "known_error": "On compounds other than oxides and halides in our tests, it missed measured formation enthalpies by 0.06 eV per atom and volumes by 1.6% on average. Its competing phases and elements may have used any of our builds. Put on one zero, their energies agreed within 0.13 meV per atom in nine of ten, but about one magnetic run in fifty ended in another state."}, "notes": ["A learned potential took the relaxation's first steps, and DFT finished it. No distortion of lower symmetry was looked for, except any that an order of spins or orbitals brings, so the crystal may be unstable against one.", "The values with spin–orbit coupling rest on a further run, with no atom moved. All the others leave it out.", "The hull is built from a list of measured and predicted phases of these elements, in the same method. Most of those were relaxed by a learned potential and then loosely by DFT, which in a few left the potential's cell as it was.", "In our tests the cohesive energies of 22 transition metals missed by 0.4 eV per atom on average, and a compound carries its elements' errors in proportion.", "The states at the Fermi level are averaged over about 0.1 eV.", "The formation energy is relative to hcp Hf, ω-Zr (lower in r²SCAN than its usual form), fcc Ir and rhombohedral Sb.", "Our list of phases has no other structure of this formula, so none was compared."], "values": {"formation_energy_eV_per_atom": -0.771, "energy_above_hull_meV_per_atom": 0, "cohesive_energy_eV_per_atom": 6.15, "band_gap_eV": 0.0, "states_at_fermi_level_per_eV_per_atom": 0.6, "unenhanced_sommerfeld_coefficient_mJ_per_K2_per_mol_of_atoms": 1.41, "density_g_per_cm3": 10.68, "volume_Å3_per_atom": 21.5, "magnetic_order": "none", "formation_energy_with_spin_orbit_eV_per_atom": -0.776, "band_gap_with_spin_orbit_eV": 0.0, "states_at_fermi_level_with_spin_orbit_per_eV_per_atom": 0.6, "dimensions_of_bonding": 3, "is_polar": false, "nearest_neighbours_Å": {"Hf–Ir": 2.66, "Zr–Sb": 3.0}, "neighbours": {"Hf": "2 Ir at 2.66 Å (87° apart), 2 Sb at 3.00 Å, 6 Zr (2 at 3.28 and 4 at 3.31 Å) and 4 Hf (2 at 3.34 and 2 at 3.66 Å)", "Zr": "4 Sb at 3.00 Å, 1 Ir at 3.16 Å, 6 Hf (2 at 3.28 and 4 at 3.31 Å) and 2 Zr at 3.66 Å", "Ir": "6 Hf at 2.66 Å and 3 Zr at 3.16 Å", "Sb": "6 Zr at 3.00 Å and 3 Hf at 3.00 Å"}, "shortest_distances_of_other_pairs_Å": {"Ir–Ir": 3.66, "Sb–Sb": 3.66}, "lowest_mixture_of_other_formulas": [{"formula": "Zr2Sb", "space_group": "I4/mmm", "share_of_atoms": 0.5, "formation_energy_eV_per_atom": -0.745, "structure_is_from": "the Materials Project"}, {"formula": "Hf2Ir", "space_group": "Pnma", "share_of_atoms": 0.25, "formation_energy_eV_per_atom": -0.812, "structure_is_from": "OQMD"}, {"formula": "Hf6IrSb2", "space_group": "P-62m", "share_of_atoms": 0.25, "formation_energy_eV_per_atom": -0.668, "structure_is_by_analogy": true}], "energy_above_that_mixture_meV_per_atom": -29}, "structure": {"cell": {"a": 7.817, "c": 3.657}, "sites": [["Hf", "3f", 0.2469, 0, 0], ["Zr", "3g", 0.5959, 0, 0.5], ["Ir", "1b", 0, 0, 0.5], ["Sb", "2c", "1/3", "2/3", 0]], "relaxed_in": "r²SCAN", "before_relaxation": {"source": "a calculated one from the Open Quantum Materials Database", "space_group": "P-62m", "cell": {"a": 7.843, "c": 3.649}, "sites": [["Hf", "3f", 0.2478, 0, 0], ["Zr", "3g", 0.5968, 0, 0.5], ["Ir", "1b", 0, 0, 0.5], ["Sb", "2c", "1/3", "2/3", 0]]}}, "notes_on_the_results": {"notes": ["The relaxed crystal is itself among the listed phases, one from OQMD.", "No lower state came from starting with parallel or opposed spins."]}, "run_times": {"relaxation_and_ground_state": ["The learned potential PET-MAD, first guess at the structure, which DFT may not use (9 atoms): 22 s on 4 vCPUs (Intel Xeon).", "r²SCAN single point, 8 runs (9 atoms): from 13 s (250 k-points, light settings) to 41 s (686 k-points) on 4 vCPUs (AMD EPYC), summing to 3.2 min.", "r²SCAN single point, 4 runs (18 atoms, spin-polarised, light settings): from 20 s (5×5×5 k-mesh) to 58 s (180 k-points) on 16 vCPUs (AMD EPYC), summing to 2.6 min.", "r²SCAN relaxation (9 atoms, 250 k-points, 5 steps): 32 s on 4 vCPUs (AMD EPYC).", "r²SCAN relaxation (9 atoms, 686 k-points, 5 steps): 21 s on 16 vCPUs (AMD EPYC).", "r²SCAN single point with band energies (9 atoms, 275 k-points, bands at 132 k-points): 18 s on 16 vCPUs (AMD EPYC).", "r²SCAN single point with density of states (9 atoms, 128 k-points, 1,024-point k-mesh for the density of states): 29 s on 4 vCPUs (AMD EPYC).", "r²SCAN+SOC single point with density of states (9 atoms, 128 k-points, 1,024-point k-mesh for the density of states): 34 s on 16 vCPUs (AMD EPYC).", "Together these used 80 vCPU-minutes."]}}